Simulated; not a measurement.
{"property": "core-level binding energies and their shifts (XPS)", "surface": "bare monoclinic ZrO₂(-111)", "species": "SiMe3(OMe) (methoxytrimethylsilane), adsorbed whole. Its O is bonded to 1 Zr of the surface.", "structure_from": "r²SCAN+rVV10 in our DFT code relaxed it, after a search with a learned potential. It's the lowest structure found in which the adsorbate stays whole, but the search also met a lower product of a reaction. In that functional it lies at -1.29 eV from the clean slab and the free adsorbate.", "series": ["Core levels after adsorption of trimethylsilyl compounds, Me3SiX, on bare monoclinic ZrO₂(-111), changing the group X", "Core levels after adsorption of SiMe3(OMe) on bare oxides, changing the oxide"], "slab": "The slab was cut from the bulk crystal, with 3 trilayers, of which the lowest is held. Its back is bare and relaxed. Here its cell has 73 O, 36 Zr, Si, 4 C and 12 H in all, on 1.33 nm², which makes 0.75 of the added species per nm².", "definition": "A binding energy is the energy that takes one electron out of that atom's core shell, with the other electrons relaxed and the nuclei held, as in the main line of an X-ray photoelectron spectrum (XPS). It counts from the clean face's vacuum level, with the substrate's own lines held where they are on the clean face, as spectra are aligned in practice. A measured spectrum counts from the sample's Fermi level, and so lies several eV lower, so it's the distances between the lines here, the substrate's included, that compare with one. A shift is this line less the other, so that a positive one is a higher binding energy. Its initial-state part is the change in the depth of the shell's Kohn–Sham level without a hole, and its final-state part is the rest, which is negative where the hole is better screened. Satellites, multiplets and vibrations are left out.", "method": "Plane-wave PAW DFT in VASP 6.6.1, in r²SCAN, HSE06 and PBEsol, all on that one structure, with a cutoff of 450 eV, real-space projectors, Gaussian smearing of 0.05 eV, the Γ point, and the Coulomb kernel cut off across the vacuum. The PAW files are O, Zr_sv, Si_GW, C and H. Each energy is the difference of two self-consistent total energies, with and without the hole (ΔSCF). The hole is spherical and has no spin, and the rest of the core is frozen. The runs have no spin. The electron leaves the slab. Our own classical correction turns the thin slab, with a hole in every cell, into a thick solid with one hole. It treats the hole as a charge in a layered dielectric (after Komsa and Pasquarello, Phys. Rev. Lett. 110, 095505, 2013), whose permittivity is the slab's own answer to a field in r²SCAN. With a hole the bands' fillings are held, with few or no empty bands, so VASP's warnings of too few bands and of their order are expected. The energy is minimised until a step gains under 3 meV, or for at most 16 steps (twice, if those still gain over 30), in PBEsol from the ground state's orbitals, and then in each other functional from the last one's. That aims at the state which grows out of the ground state, though where the hole pulls an empty level down, electrons can drift into it. Charges are Bader's, from critic2, and count the hole's own. They're only a rough guide to a shift, since a hole makes its atom's basin swell, and the border between two atoms of one element moves easily. So a species' gain of Bader electrons overstates what the hole draws from the slab, most of all where its atom is bonded to the surface. A bond here is a distance within about 0.4 Å of the sum of two covalent radii.", "scale": "The calculation gives only differences, so each functional is made to match one measured line of each element, which no shift depends on: Si 2p3/2 at 107.1 eV in SiH4 gas (our estimate from the 107.3 eV that Ozaki et al., 2016 give for Si 2p, which we take for the doublet's centre); O 1s at 539.9 eV in H2O gas (as given by Ozaki et al., 2016); C 1s at 290.84 eV in CH4 gas (as given by Wang and Chong, 2025); Zr 3d5/2 at 178.8 eV from the Fermi level in zirconium (as given by the X-Ray Data Booklet), with HSE06 made to match r²SCAN on ZrCl4 gas instead. ", "known_errors": "Our lab check was on OH, water and small molecules on oxides, half of them on TiO₂. r²SCAN missed 14 measured shifts between two lines of one element in one sample by 0.30 eV on average, or 11% of their mean size (HSE06 by 0.31 eV and PBEsol by 0.29 eV), and by 1.1 at most, and had the right sign in 14 of the 14 of 0.2 eV or more. It missed 4 distances between lines of unlike elements by 0.34 eV on average, or 0.16% (HSE06 by 0.26 eV and PBEsol by 0.53 eV), and by 0.5 at most. That met our own marks. It had no case like this one, with such a species on this sort of substrate, so these values' errors may be larger. A transition metal's own line in a compound is less sure: r²SCAN missed 6 measured shifts of Ti, Cr, Fe and Co between gases by 0.45 eV on average, or 18% (HSE06 by 0.30 eV). The scale of Zr is set in a metallic crystal, and carries over to other materials less well. On such scales r²SCAN's binding energies of gases were off from measurements by -0.1 to +0.1 eV for Sn, -1.2 to -0.3 eV for Ti, -1.1 to -0.3 eV for Cr, +0.3 to +0.4 eV for Fe and +0.2 to +0.9 eV for Co (at most 0.3%), and no other element was tested. A distance between such a line and another element's has that error too, and shifts between like compounds should be surer. On the molecules by which we chose the PAW files, r²SCAN's shifts differed on average from those of all-electron PySCF, whose whole core relaxes, by 0.18 eV for Si (7%; 6 molecules; 0.11 eV in the final-state part alone), 0.03 eV for O (2%; 8 molecules; 0.05 eV in the final-state part alone), 0.05 eV for C (1%; 10 molecules; 0.03 eV in the final-state part alone) and 0.05 eV for Zr (2%; 4 molecules; 0.05 eV in the final-state part alone). In tests on a few insulators and semiconductors, a line moved by 0.03 eV on average and 0.16 at most with the holes twice as far apart, at the same coverage (21 holes, in PBEsol); by 0.03 eV on average and 0.10 at most with a thicker slab (9 holes, in PBEsol); by 0.01 eV on average and 0.08 at most with a finer k-mesh (15 holes, in PBEsol); by 0.03 eV on average and 0.13 at most with a cutoff of 600 eV and exact projectors (9 holes, in r²SCAN). Between our thin slabs of one compound, the distance of the substrate's own lines from each other varies by up to about 0.4 eV (0.7 in SrTiO₃). No shift of a surface species from a free molecule was checked against measurements, and such a one also has the error of the face's vacuum level. The lines are for this coverage, and include the field of the species in the other cells. In three PBEsol tests outside metals, a quarter of the coverage moved a line by 0.14 to 0.37 eV, or 14 to 27% of the species' change to the vacuum level. A line also depends on its structure: bonds 0.02 Å shorter moved one molecule's Hf 4f by 0.22 eV.", "substrate": {"about": "Its own lines are of a hole on one atom near the clean slab's middle, which is only 4 Å under its outermost atoms, moved by their initial-state shifts to the mean of that element's atoms there.", "binding_energy_eV": {"Zr 3d5/2": {"r²SCAN": 186.73, "HSE06": 186.76, "PBEsol": 186.43}, "O 1s": {"r²SCAN": 535.15, "HSE06": 535.18, "PBEsol": 535.34}}, "standard_deviation_of_those_atoms'_levels_in_r²SCAN_eV": {"Zr": 0.09, "O": 0.29}, "electronic_permittivity_in_the_slab's_middle_in_r²SCAN": 4.9, "change_of_the_vacuum_level_from_the_clean_face's_in_r²SCAN_eV": -0.87}, "lines": [{"line": "Si 2p3/2", "atom": "Si1", "which_is": "Si in SiMe3(OMe), bonded to O and 3 C", "atoms_like_it_with_itself": 1, "bond_lengths_ang": {"O": [1.7], "C": [1.85, 1.86, 1.86]}, "height_over_the_clean_face's_outermost_heavy_atom_ang": 2.5, "binding_energy_eV": {"r²SCAN": 106.67, "HSE06": 106.71, "PBEsol": 106.6}, "shifts": [{"from": "free SiMe3(OMe)'s Si bonded to O and 3 C", "eV": {"r²SCAN": 0.35, "HSE06": 0.37, "PBEsol": 0.3}, "initial-state_part_in_r²SCAN_eV": 1.39, "final-state_part_in_r²SCAN_eV": -1.04}], "in_r²SCAN": {"bader_charge_without_and_with_the_hole_e": [2.88, 2.17], "species'_gain_of_bader_electrons_with_the_hole": 0.1, "correction_for_the_hole's_images_already_included_eV": 2.81}}, {"line": "O 1s", "atom": "O2", "which_is": "O in SiMe3(OMe), bonded to C and Si, and to Zr of the surface", "atoms_like_it_with_itself": 1, "bond_lengths_ang": {"C": [1.45], "Si": [1.7], "surface Zr": [2.38]}, "height_over_the_clean_face's_outermost_heavy_atom_ang": 1.3, "binding_energy_eV": {"r²SCAN": 538.11, "HSE06": 538.1, "PBEsol": 538.15}, "shifts": [{"from": "the substrate's own line", "eV": {"r²SCAN": 2.96, "HSE06": 2.92, "PBEsol": 2.81}, "initial-state_part_in_r²SCAN_eV": 1.55, "final-state_part_in_r²SCAN_eV": 1.41}, {"from": "free SiMe3(OMe)'s O bonded to C and Si", "eV": {"r²SCAN": 0.52, "HSE06": 0.55, "PBEsol": 0.47}, "initial-state_part_in_r²SCAN_eV": 1.95, "final-state_part_in_r²SCAN_eV": -1.43}], "in_r²SCAN": {"bader_charge_without_and_with_the_hole_e": [-1.39, -0.81], "species'_gain_of_bader_electrons_with_the_hole": 0.12, "correction_for_the_hole's_images_already_included_eV": 2.67}}, {"line": "C 1s", "atom": "C3", "which_is": "C in SiMe3(OMe), bonded to 3 H and Si", "atoms_like_it_with_itself": 3, "bond_lengths_ang": {"H": [1.09, 1.09, 1.09], "Si": [1.86]}, "height_over_the_clean_face's_outermost_heavy_atom_ang": 3.8, "binding_energy_eV": {"r²SCAN": 290.07, "HSE06": 290.12, "PBEsol": 290.09}, "shifts": [{"from": "free SiMe3(OMe)'s C bonded to 3 H and Si", "eV": {"r²SCAN": 0.26, "HSE06": 0.28, "PBEsol": 0.22}, "initial-state_part_in_r²SCAN_eV": 1.11, "final-state_part_in_r²SCAN_eV": -0.85}], "in_r²SCAN": {"bader_charge_without_and_with_the_hole_e": [-0.6, -1.38], "species'_gain_of_bader_electrons_with_the_hole": 0.08, "range_of_the_like_atoms'_initial-state_shifts_from_this_one_eV": [-0.29, 0.27], "correction_for_the_hole's_images_already_included_eV": 2.97}}, {"line": "C 1s", "atom": "C4", "which_is": "C in SiMe3(OMe), bonded to 3 H and O", "atoms_like_it_with_itself": 1, "bond_lengths_ang": {"H": [1.09, 1.09, 1.09], "O": [1.45]}, "height_over_the_clean_face's_outermost_heavy_atom_ang": 1.8, "binding_energy_eV": {"r²SCAN": 291.91, "HSE06": 291.96, "PBEsol": 291.79}, "shifts": [{"from": "free SiMe3(OMe)'s C bonded to 3 H and O", "eV": {"r²SCAN": -0.23, "HSE06": -0.19, "PBEsol": -0.28}, "initial-state_part_in_r²SCAN_eV": 1.08, "final-state_part_in_r²SCAN_eV": -1.31}], "in_r²SCAN": {"bader_charge_without_and_with_the_hole_e": [0.42, -0.61], "species'_gain_of_bader_electrons_with_the_hole": 0.1, "correction_for_the_hole's_images_already_included_eV": 2.68}}, {"line": "Zr 3d5/2", "atom": "Zr5", "which_is": "surface Zr bonded to 6 O, and to O of the species", "atoms_like_it_with_itself": 1, "bond_lengths_ang": {"O": [2.1, 2.1, 2.11, 2.16, 2.24, 2.31], "species O": [2.38]}, "height_over_the_clean_face's_outermost_heavy_atom_ang": -1.1, "binding_energy_eV": {"r²SCAN": 187.01, "HSE06": 187.07, "PBEsol": 186.68}, "shifts": [{"from": "the substrate's own line", "eV": {"r²SCAN": 0.28, "HSE06": 0.31, "PBEsol": 0.25}, "initial-state_part_in_r²SCAN_eV": 0.26, "final-state_part_in_r²SCAN_eV": 0.02}], "in_r²SCAN": {"bader_charge_without_and_with_the_hole_e": [2.67, 2.71], "correction_for_the_hole's_images_already_included_eV": 2.25}}], "agreement_of_the_functionals": {"shifts_whose_sign_they_agree_on": 6, "shifts_whose_sign_they_disagree_on": 0, "their_mean_span": "0.09 eV, or 11% of the shifts' mean size"}, "clean_face's_top_atoms'_binding_energies_in_r²SCAN_eV": ["O bonded to 2 Zr, 0.0 Å deep: 534.21", "Zr bonded to 6 O, 1.4 Å deep: 186.75", "O bonded to 3 Zr, 0.4 Å deep: 534.88", "Zr bonded to 7 O, 1.4 Å deep: 186.50", "O bonded to 4 Zr, 2.1 Å deep: 535.05", "O bonded to 3 Zr, 0.9 Å deep: 534.73", "O bonded to 3 Zr, 2.5 Å deep: 534.99"], "structure": {"about": "In Å, with z along the outward normal. The atoms with lines are numbered, and the rest of the species and the slab's nearest atoms follow.", "cell_ang": [[11.97, 0.0, 0.0], [-4.981, 11.115, 0.0], [0.0, 0.0, 24.0]], "atoms": ["Si1 0.00 0.00 0.00", "O2 -1.24 0.06 -1.15", "C3 -0.51 -1.18 1.35", "C4 -2.54 0.42 -0.63", "Zr5 -1.39 -0.02 -3.53", "H 0.35 -1.39 1.99", "H -0.85 -2.13 0.93", "H -1.30 -0.79 1.99", "C 1.51 -0.69 -0.85", "H 1.88 0.04 -1.57", "H 2.31 -0.86 -0.13", "H 1.27 -1.66 -1.30", "C 0.31 1.71 0.63", "H 1.13 1.71 1.35", "H -0.57 2.13 1.14", "H 0.58 2.37 -0.20", "H -2.72 -0.10 0.31", "H -3.31 0.10 -1.33", "H -2.59 1.50 -0.49", "O -1.34 -0.38 -5.59", "O 0.62 0.57 -3.69", "O -2.61 -1.63 -2.95", "O -0.15 -1.78 -3.43", "O -3.41 0.45 -4.37", "O -2.01 2.14 -3.01", "O 0.75 3.04 -2.48", "O -5.54 -0.65 -2.48", "Zr 1.79 -1.24 -3.90", "O 3.70 -1.67 -3.05", "O 3.73 2.14 -2.91", "O 0.10 -4.33 -2.47", "Zr 1.85 2.24 -3.93", "Zr -4.46 -1.49 -3.93", "O 3.01 0.33 -4.61", "Zr -3.07 0.51 -6.50", "Zr -1.44 -3.47 -3.39", "Zr -7.07 0.24 -3.38", "Zr -3.86 2.48 -3.91"]}, "run_times": ["the ground state of a slab in VASP, in PBEsol and then r²SCAN and then HSE06, with its answer to a field (126 atoms): 3,901 s on 16 vCPUs (Intel Xeon).", "a core hole of a slab in VASP, in PBEsol and then r²SCAN and then HSE06, 5 runs (126 atoms): 1,487 to 3,134 s each on 16 vCPUs (AMD EPYC, Intel Xeon)."]}